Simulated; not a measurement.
{"formula": "Rb2ReClF5", "space_group": "I4mm", "property": "refractive index and optical absorption", "method": {"name": "r²SCAN by independent particles, moved to HSE06's gap, without excitons, local fields, phonons or spin–orbit coupling", "program": "dft", "known_error": "We have no test on magnets, and in our tests on 54 other crystals with direct gaps over 1.2 eV, it missed the refractive index measured below the gap by 3% on average."}, "notes": ["In a magnet one shift for all transitions is crude, and those within an ion's own shell, which colour many such crystals, are missing. If p, d or f levels of Re form a band edge, spin–orbit coupling mixes them, which can brighten a weak or forbidden transition, though not one that parity forbids.", "Spin–orbit coupling, which is left out, may change the gap and this spectrum.", "The onsets share the error of HSE06's gap. In our one test on a magnet of a 4d or 5d metal HSE06's gap was about 2 eV wider than the measured one, and in 44 magnetic insulators of 3d metals it missed by 0.7 eV on average.", "The remaining notes are on the crystal's structure and ground state.", "With spin–orbit coupling a gap in r²SCAN is usually too narrow, so it needn't be nearer the real one than the gap without.", "The magnetic orders were compared without spin–orbit coupling, which is strong on Re, and can change which is lowest.", "r²SCAN can choose the wrong magnetic order, or give one to a crystal that really has none."], "caution": "The crystal's structure or ground state is in some doubt; see the notes after the results.", "values": {"refractive_index_at_long_wavelengths": 1.55, "electronic_permittivity": 2.4, "refractive_index_at_589_nm": 1.56, "refractive_index_at_589_nm_by_polarisation": {"across c": 1.54, "along c": 1.61}, "birefringence_at_long_wavelengths": 0.062, "birefringence_at_589_nm": 0.068, "abbe_number": 56, "onset_of_direct_absorption_at_1_per_μm_eV": 4.03, "onset_above_band_gap_eV": 0.15, "onset_of_direct_absorption_at_10_per_μm_eV": 6.58, "direct_absorption_at_589_nm_per_μm": 0, "efficiency_of_an_ideal_solar_cell_0.5_μm_thick_by_direct_absorption_percent": 0.0}, "structure": {"cell": {"a": 6.535, "c": 8.417}, "sites": [["Rb", "4b", 0, 0.5, 0], ["Re", "2a", 0, 0, 0.2416], ["Cl", "2a", 0, 0, 0.9627], ["F", "2a", 0, 0, 0.4736], ["F", "8c", 0.2122, 0.2122, 0.2461]], "relaxed_in": "r²SCAN", "starting_structure": "a calculated one from the Alexandria database"}, "ground_state": {"method": "r²SCAN", "program": "dft", "energy_above_hull_meV_per_atom": 40, "magnetic_order": "antiferromagnetic"}, "notes_on_the_results": {"notes": ["Every transition is moved up by 1.44 eV, which makes the least direct gap 3.91 eV, as in HSE06. The band gap in HSE06 is 3.88 eV, and without phonons nothing is absorbed between the two.", "The transition across r²SCAN's least direct gap is forbidden or nearly so: its Kane energy 2|p|²/m is under 0.01 eV. No transition at that point up to 3.0 eV higher has a mean Kane energy of 1 eV.", "The polarisations' onsets lie close together: their spread, from where one reaches 1 per μm to where all do, is 0.01 eV.", "Up to 11 eV, the mean ε₂, smoothed by 0.1 eV, has 7 peaks, of which the lowest in energy and the most prominent are 0.19 at 4.1 eV, 1.9 at 8.6 eV, 2.7 at 9.2 eV and 2.1 at 10.1 eV.", "The remaining notes are on the crystal's structure and ground state.", "Without a U, the gap in r²SCAN of a compound with moments on an open d shell can be several times too narrow."]}, "run_times": {"this_property": ["HSE06 single point (18 atoms, 32 k-points, spin-polarised): 35 s on 16 vCPUs (Intel Xeon).", "r²SCAN single point with independent-particle optics (18 atoms, 96 k-points, 48-point k-mesh for the optics, 155 bands, k·p interpolation between the k-points, spin-polarised): 2.7 min on 4 vCPUs (Intel Xeon).", "r²SCAN single point with independent-particle optics (18 atoms, 96 k-points, 1 k-point for the optics, 39 empty bands, spin-polarised): 73 s on 4 vCPUs (Intel Xeon).", "Together these used 25 vCPU-minutes."]}}